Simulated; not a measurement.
{"formula": "K3Ag2PdF9", "space_group": "P-3m1", "property": "Bader charges", "method": {"name": "r²SCAN, with Bader's analysis of the density", "program": "our DFT code", "known_error": "In our tests on over 100 crystals, our DFT code's and VASP's mean charges of an element differed by 0.01 e in the median, and by about 0.3 e at most, in perchlorates, where our DFT code's match a calculation with all the electrons."}, "notes": ["Sites are numbered by element in the order of the structure's list, and are given only where an element's atoms differ by 0.05 e or more.", "A Bader charge is not an oxidation state: in a salt it's usually smaller, and in an alloy it also counts how the atoms share the space.", "Our own script averages the atoms' charges, and gives any maximum of the density on a bond between two like atoms of a non-metal or metalloid to those atoms.", "The remaining notes are on the crystal's structure and ground state.", "r²SCAN puts Cu's and Ag's filled d levels too high, so such a compound's gap is typically 1 to 2 eV too narrow, and can close."], "values": {"mean_charges_e": {"K": 0.91, "Ag": 1.02, "Pd": 1.58, "F": -0.71}, "charges_of_unlike_sites_e": {"F1": -0.77, "F2": -0.67}, "mean_basin_volumes_Å3": {"K": 20.7, "Ag": 15.8, "Pd": 11.8, "F": 15.2}}, "structure": {"cell": {"a": 6.114, "c": 7.482}, "sites": [["K", "1a", 0, 0, 0], ["K", "2d", "1/3", "2/3", 0.2846], ["Ag", "2d", "1/3", "2/3", 0.8177], ["Pd", "1b", 0, 0, 0.5], ["F", "3e", 0.5, 0, 0], ["F", "6i", 0.1538, 0.8462, 0.6552]], "relaxed_in": "r²SCAN", "starting_structure": "a calculated one from the Alexandria database"}, "ground_state": {"method": "r²SCAN", "program": "our DFT code", "energy_above_hull_meV_per_atom": 18, "magnetic_order": "none"}, "run_times": {"this_property": ["Our DFT code, r²SCAN single point with Bader charges (15 atoms, 144 k-points): 28 s on 4 vCPUs (Intel Xeon)."]}}